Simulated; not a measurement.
{"formula": "Ba6Ge2I3Cl", "space_group": "C2/m", "property": "orbital make-up of the electronic states", "method": {"name": "r²SCAN+rVV10, with Löwdin's projections of the states", "program": "our DFT code", "known_error": "In our tests on 61 crystals, our DFT code and VASP agreed within 0.05 eV on a centre and 1 point on a share nine times in ten, but another choice of orbitals often changes a share by 10 to 60% of itself, and typically moves a centre by 0.1 eV, or by 0.3 for an early metal's d and 0.7 for a metal's p."}, "notes": ["Our DFT code projects the states on free atoms' orbitals, made orthogonal by Löwdin's method, and our own script averages over energy, so counts and shares are approximate.", "A shell's centre is the mean energy of the middle 80% of its filled states, over all its element's atoms, and its marks are the means around their 10% and 90% points. Its count includes its share of the bonds, so a formally empty shell has one too.", "Energies are from the Fermi level, and states are counted down to −17 eV. A shell may have gaps between its marks, so its centre is a mean and needn't be a level. Weight in a distant band can pull a mark far out, and the centre too.", "Densities of states are of both spins, and are converged to about 5%, except beside narrow peaks and in dips. Those at the Fermi level are averaged over about 0.1 eV, so beside a steep edge they take in its tail.", "The rest of the states lies in shells that aren't named, such as most elements' outer s, or in no orbital, as between the atoms. Most metals' empty p shells aren't projected on, so their neighbours' counts and shares take in part of that weight.", "The empty d shell of Ba is projected on for the shares, and not for the counts.", "The d shell of Ba is wide enough to take in part of the neighbours' states, so its weight at the Fermi level can be too high.", "These states are calculated without spin–orbit coupling, which would split Ba 5p and I 5p."], "caution": "The crystal's structure or ground state is in some doubt; see the notes after the results.", "values": {"filled_shells": {"Ba 5p": {"electrons_per_atom": 6.0, "centre_eV": -14.14, "lower_mark_eV": -14.9, "upper_mark_eV": -13.6}, "Ge 4s": {"electrons_per_atom": 1.7, "centre_eV": -6.75, "lower_mark_eV": -7.5, "upper_mark_eV": -6.5}, "Ge 4p": {"electrons_per_atom": 4.5, "centre_eV": -0.51, "lower_mark_eV": -1.8, "upper_mark_eV": -0.2}, "I 5p": {"electrons_per_atom": 5.7, "centre_eV": -4.77, "lower_mark_eV": -5.2, "upper_mark_eV": -4.4}, "Cl 3p": {"electrons_per_atom": 5.8, "centre_eV": -6.18, "lower_mark_eV": -6.3, "upper_mark_eV": -6.0}}, "states_at_the_fermi_level_per_eV_per_atom": 0.13, "mean_states_per_eV_per_atom_in_ranges_from_the_fermi_level": {"−1.5 to 0 eV": 0.67, "−0.3 to 0 eV": 0.78, "0 to 0.3 eV": 0.074, "0 to 1.5 eV": 0.41}, "shares_at_the_fermi_level_percent": {"Ba 5d": 48, "Ge 4p": 47, "I 5p": 1, "the rest": 4}, "states_at_the_fermi_level_per_eV_per_atom_of_its_element": {"Ba 5d": 0.12, "Ge 4s": 0.0, "Ge 4p": 0.36, "I 5p": 0.005, "Cl 3p": 0.001}}, "structure": {"cell": {"a": 21.7, "b": 4.859, "c": 9.844, "beta": 106.99}, "sites": [["Ba", "4i", 0.1641, 0, 0.6064], ["Ba", "4i", 0.1769, 0, 0.054], ["Ba", "4i", 0.4879, 0, 0.2643], ["Ge", "4i", 0.3412, 0, 0.1848], ["I", "2a", 0, 0, 0], ["I", "4i", 0.3381, 0, 0.6744], ["Cl", "2c", 0, 0, 0.5]], "relaxed_in": "r²SCAN+rVV10", "starting_structure": "a calculated one from the Alexandria database"}, "ground_state": {"method": "r²SCAN+rVV10", "program": "our DFT code", "energy_above_hull_meV_per_atom": 42, "magnetic_order": "none"}, "notes_on_the_results": {"notes": ["Within 1.5 eV of the Fermi level the density of states, per eV and atom and averaged over about 0.1 eV, is highest (1.65) at −0.45 eV. It stays above half of that from −0.58 to −0.18 eV. Unaveraged, it is under 0.002, as in a gap or a very light band, from about −4.22 to −1.22 eV.", "The remaining notes are on the crystal's structure and ground state.", "The ground state's bands, in r²SCAN+rVV10, touch or overlap only slightly, and that functional can close a real gap."]}, "run_times": {"this_property": ["Our DFT code, r²SCAN+rVV10 single point with density of states, 2 runs (12 atoms, 256 k-points, 1,372-point k-mesh for the density of states): 3.2 to 4.4 min each on 16 vCPUs (Intel Xeon).", "Of these, the runs added for the analysis of the shells (methods run: r²SCAN+rVV10) used 51 vCPU-minutes.", "Of these, the runs added for the analysis of the Fermi level (methods run: r²SCAN+rVV10) used 71 vCPU-minutes.", "A calculation may also rest on runs that weren't added for it."]}}